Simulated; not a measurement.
{"formula": "CsNa2CuO2", "space_group": "Pnnm", "property": "refractive index and optical absorption", "method": {"name": "r²SCAN by independent particles, moved to HSE06's gap, without excitons, local fields, phonons or spin–orbit coupling", "program": "dft", "known_error": "In our tests on 54 crystals with direct gaps over 1.2 eV, it missed the refractive index measured below the gap by 3% on average, while Abbe numbers were about a quarter too high, and absorption near the edge was often only half the measured."}, "notes": ["The onsets share the error of HSE06's gap. In our tests on 80 compounds of Cu or Ag, HSE06 missed the measured gap by 0.35 eV on average, and was usually too narrow.", "The remaining notes are on the crystal's structure and ground state.", "r²SCAN binds monovalent Cu in oxides too weakly against divalent Cu and the metal, by about 0.1 eV for each Cu atom in our test against measurement. So it makes Cu₂O unstable against CuO and Cu, though the real one is stable.", "r²SCAN puts Cu's and Ag's filled d levels too high, so such a compound's gap is typically 0.8 to 1.5 eV too narrow, and can close."], "values": {"refractive_index_at_long_wavelengths": 1.82, "electronic_permittivity": 3.31, "refractive_index_at_589_nm": 1.88, "refractive_index_at_589_nm_by_polarisation": {"along a": 1.89, "along b": 1.88, "along c": 1.86}, "birefringence_at_long_wavelengths": 0.028, "birefringence_at_589_nm": 0.029, "abbe_number": 18, "onset_of_direct_absorption_at_1_per_μm_eV": 3.78, "onset_above_band_gap_eV": 0.47, "onset_of_direct_absorption_at_10_per_μm_eV": 4.54, "direct_absorption_at_589_nm_per_μm": 0, "efficiency_of_an_ideal_solar_cell_0.5_μm_thick_by_direct_absorption_percent": 0.5}, "structure": {"cell": {"a": 5.672, "b": 9.599, "c": 4.154}, "sites": [["Cs", "2a", 0, 0, 0], ["Na", "4g", 0.49, 0.219, 0], ["Cu", "2c", 0, 0.5, 0], ["O", "4g", 0.1648, 0.6596, 0]], "relaxed_in": "r²SCAN", "starting_structure": "a calculated one from the Alexandria database"}, "ground_state": {"method": "r²SCAN", "program": "dft", "energy_above_hull_meV_per_atom": 3, "magnetic_order": "none"}, "notes_on_the_results": {"notes": ["Every transition is moved up by 1.23 eV, which makes the least direct gap 3.42 eV, as in HSE06. The band gap in HSE06 is 3.31 eV, and without phonons nothing is absorbed between the two.", "The transition across r²SCAN's least direct gap, at Γ, is forbidden or nearly so: its Kane energy 2|p|²/m is under 0.01 eV. The first transition at that point whose mean Kane energy is 1 eV or more lies 1.67 eV higher.", "Direct absorption that is under 1 per μm, but can still matter in a thick piece, begins at the least direct gap of 3.42 eV.", "Some polarisation reaches 1 per μm at 3.73 eV, and at 3.92 eV all of them do, a spread of 0.20 eV. By axis, it is first reached at 3.75 eV along a, 3.73 eV along b and 3.92 eV along c.", "Up to 10 eV, the mean ε₂, smoothed by 0.1 eV, has peaks of 4.0 at 5.5 eV and 3.2 at 7.1 eV."]}, "run_times": {"this_property": ["HSE06 single point with band energies (12 atoms, 48 k-points, bands at 3 k-points): 19 s on 16 vCPUs (Intel Xeon).", "r²SCAN single point with independent-particle optics (12 atoms, 105 k-points, 103 bands, k·p interpolation between the k-points): 54 s on 4 vCPUs (Intel Xeon).", "r²SCAN single point with independent-particle optics (12 atoms, 105 k-points, 1 k-point for the optics, 20 empty bands): 16 s on 4 vCPUs (Intel Xeon).", "Together these used 9.7 vCPU-minutes."]}}